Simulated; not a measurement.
{"formula": "Hf4SnTe5", "space_group": "C2/m", "property": "electric field gradients and quadrupole couplings", "method": {"name": "r²SCAN+rVV10", "program": "dft", "known_error": "In our tests on 74 crystals, 83 quadrupole couplings of various elements lay typically 10% from the measured ones, and within 25% four times in five, though small ones can be far off."}, "notes": ["The gradients are for atoms at rest. Vzz is the tensor's principal value of largest size. A coupling is the size of eQVzz/h, for the isotope's tabulated quadrupole moment Q (Stone, IAEA, INDC(NDS)-0833, 2021). A site's number counts its element's sites in the structure's order.", "Spin–orbit coupling is left out, which can move the gradients at and beside Hf, Sn and Te. In our tests it moved some heavy elements' by next to nothing, and Bi's in Bi₂Se₃ by over half."], "caution": "Some of these results are doubtful; see the notes after them.", "structure": {"cell": {"a": 17.508, "b": 3.993, "c": 8.198, "beta": 101.69}, "sites": [["Hf", "4i", 0.1663, 0, 0.0773], ["Hf", "4i", 0.5036, 0, 0.2439], ["Sn", "2a", 0, 0, 0], ["Te", "2c", 0, 0, 0.5], ["Te", "4i", 0.3325, 0, 0.1836], ["Te", "4i", 0.3314, 0, 0.6673]], "relaxed_in": "r²SCAN+rVV10", "starting_structure": "a guess, made by putting other elements into a known structure and scaling its cell"}, "values": {"sites": {"Hf1": {"Vzz_1e21_V_per_m2": -7.41, "asymmetry": 0.16, "Vzz_axis": "at 73° to its shortest bond (to Sn)", "isotope": "177Hf", "quadrupole_coupling_size_MHz": 604, "highest_NQR_line_MHz": 129}, "Hf2": {"Vzz_1e21_V_per_m2": -2.51, "asymmetry": 0.34, "Vzz_axis": "at 72° to its shortest bond (to Sn)", "isotope": "177Hf", "quadrupole_coupling_size_MHz": 204, "highest_NQR_line_MHz": 43.3}, "Sn": {"Vzz_1e21_V_per_m2": 1.4, "asymmetry": 0.55}, "Te1": {"Vzz_1e21_V_per_m2": -19.7, "asymmetry": 0.09}, "Te2": {"Vzz_1e21_V_per_m2": 3.62, "asymmetry": 0.56}, "Te3": {"Vzz_1e21_V_per_m2": -4.45, "asymmetry": 0.11}}}, "ground_state": {"method": "r²SCAN+rVV10", "program": "dft", "energy_above_hull_meV_per_atom": 113, "magnetic_order": "none"}, "notes_on_the_results": {"notes": ["At Hf2, a coarser mesh of k-points changes the gradient by 12%.", "At Sn, Te1, Te2 and Te3, a coarser mesh of k-points may change the gradient by up to a quarter, or by 0.04 × 10²¹ V/m² where it is small."]}, "run_times": {"this_property": ["r²SCAN+rVV10 single point with electric field gradients, 2 runs (10 atoms): 26 s (756 k-points) and 42 s (1,536 k-points) on 16 vCPUs (AMD EPYC)."]}}